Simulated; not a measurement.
{"formula": "CeYbS3", "space_group": "Cmcm", "property": "a calculation that gave no result", "of": {"calculation": "harmonic phonons", "settings": {"functional": "r2SCAN", "listed": true}}, "method": {"name": "harmonic phonons, for the crystal as relaxed in r²SCAN", "program": "dft"}, "notes": ["The remaining notes are on the crystal's structure and ground state.", "r²SCAN leaves the 4f electron of trivalent Ce at the Fermi level, which can make an insulator a metal. A partly filled 4f shell has several states in r²SCAN, and a calculation can end in one that is up to 0.1 eV per atom above the lowest. r²SCAN binds trivalent Yb too weakly, by about 0.6 eV for each Yb atom beyond its usual error, and divalent YbCl₂ by 0.4, in our tests against measurement. It also puts Yb's filled 4f levels too high, which narrows the gap of a compound of divalent Yb or closes it.", "r²SCAN can give a metal moments that are too large, or that the real one lacks, and can choose the wrong order."], "caution": "The crystal's structure or ground state is in some doubt; see the notes after the results.", "structure": {"cell": {"a": 3.898, "b": 12.758, "c": 9.374}, "sites": [["Ce", "4c", 0, 0.2516, 0.25], ["Yb", "4a", 0, 0, 0], ["S", "4c", 0, 0.9049, 0.25], ["S", "8f", 0, 0.3565, 0.566]], "relaxed_in": "r²SCAN", "starting_structure": "a calculated one from the Materials Project"}, "ground_state": {"method": "r²SCAN", "program": "dft", "energy_above_hull_meV_per_atom": 0, "magnetic_order": "antiferromagnetic"}, "notes_on_the_results": {"notes": ["It was stopped before it finished.", "The remaining notes are on the crystal's structure and ground state.", "With an open 4f shell on Yb, the crystal may really have a gap: in our tests r²SCAN left none in NaYbS₂, to which HSE06 gave 2.2 eV."]}, "run_times": {"this_calculation": ["r²SCAN single point, with its SCF unconverged, 79 runs (spin-polarised): from 23 min to 2.8 h (both of those: 20 atoms, 160 k-points) on 16 vCPUs, summing to 86 h.", "r²SCAN single point, 2 runs (20 atoms, 160 k-points, spin-polarised): 78 min to 2.2 h each on 16 vCPUs (AMD EPYC).", "r²SCAN single point, 9 runs (20 atoms, 160 k-points, spin-polarised): 41 to 53 min each on 32 vCPUs (AMD EPYC), summing to 6.8 h.", "Together these used 1654 vCPU-hours."]}}